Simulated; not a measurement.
{"formula": "PbTcO4I", "space_group": "C2/m", "property": "orbital make-up of the electronic states", "method": {"name": "r²SCAN+rVV10, with Löwdin's projections of the states", "program": "our DFT code", "known_error": "In our tests on 61 crystals, our DFT code and VASP agreed within 0.05 eV on a centre and 1 point on a share nine times in ten, but another choice of orbitals often changes a share by 10 to 60% of itself, and typically moves a centre by 0.1 eV, or by 0.3 for an early metal's d and 0.7 for a metal's p."}, "notes": ["Our DFT code projects the states on free atoms' orbitals, made orthogonal by Löwdin's method, and our own script averages over energy, so counts and shares are approximate.", "A shell's centre is the mean energy of the middle 80% of its filled states, over all its element's atoms, and its marks are the means around their 10% and 90% points. Its count includes its share of the bonds, so a formally empty shell has one too.", "What a shell has below the lowest energy that is counted, as in the 2s bands of N, O and F, is left out, so its count can be short.", "Energies are from the valence-band top, and states are counted down to −12 eV, or −17 for Pb 6s. A shell may have gaps between its marks, so its centre is a mean and needn't be a level. Weight in a distant band can pull a mark far out, and the centre too.", "The shares of the highest filled and the lowest empty state are means over any states that are degenerate with them. Those within 0.3 eV can differ, since a flatter band nearby can outweigh that state.", "The rest of the states lies in shells that aren't named, such as most elements' outer s, or in no orbital, as between the atoms. Most metals' empty p shells aren't projected on, so their neighbours' counts and shares take in part of that weight.", "These states are calculated without spin–orbit coupling, which would split I 5p and Pb 6p.", "The remaining notes are on the crystal's structure and ground state.", "The gap in r²SCAN+rVV10 is typically 20 to 30% too narrow, by our tests."], "caution": "The crystal's structure or ground state is in some doubt; see the notes after the results.", "structure": {"cell": {"a": 11.31, "b": 7.705, "c": 7.585, "beta": 107.33}, "sites": [["Pb", "4i", 0.2165, 0, 0.1386], ["Tc", "4i", 0.3651, 0, 0.7468], ["O", "4i", 0.2975, 0, 0.5131], ["O", "4i", 0.4784, 0, 0.2073], ["O", "8j", 0.1804, 0.3204, 0.1531], ["I", "4i", 0.0235, 0, 0.7499]], "relaxed_in": "r²SCAN+rVV10", "starting_structure": "a calculated one from the Alexandria database"}, "values": {"filled_shells": {"Pb 6s": {"electrons_per_atom": 1.9, "centre_eV": -6.63, "lower_mark_eV": -8.6, "upper_mark_eV": -1.8}, "Pb 6p": {"electrons_per_atom": 1.1, "centre_eV": -3.62, "lower_mark_eV": -8.8, "upper_mark_eV": -0.8}, "Tc 4d": {"electrons_per_atom": 4.2, "centre_eV": -6.34, "lower_mark_eV": -7.0, "upper_mark_eV": -5.5}, "O 2p": {"electrons_per_atom": 4.7, "centre_eV": -4.07, "lower_mark_eV": -6.7, "upper_mark_eV": -2.6}, "I 5p": {"electrons_per_atom": 5.3, "centre_eV": -1.23, "lower_mark_eV": -3.1, "upper_mark_eV": -0.5}}, "shares_within_0.3_eV_of_the_valence_band_top_percent": {"I 5p": 85, "Pb 6p": 8, "O 2p": 2, "Pb 6s": 1, "Tc 4d": 1, "the rest": 3}, "shares_within_0.3_eV_of_the_conduction_band_bottom_percent": {"Tc 4d": 47, "O 2p": 43, "Pb 6p": 4, "I 5p": 2, "the rest": 3}, "shares_of_the_highest_filled_state_percent": {"I 5p": 88, "Pb 6p": 7, "O 2p": 2, "Pb 6s": 1, "Tc 4d": 1, "the rest": 2}, "shares_of_the_lowest_empty_state_percent": {"Tc 4d": 46, "O 2p": 37, "Pb 6p": 9, "I 5p": 4, "the rest": 4}}, "ground_state": {"method": "r²SCAN+rVV10", "program": "our DFT code", "energy_above_hull_meV_per_atom": 44, "magnetic_order": "none"}, "notes_on_the_results": {"notes": ["The remaining notes are on the crystal's structure and ground state.", "The crystal's strongest bonds, judged by their lengths, formed layers before its relaxation, and now form a three-dimensional network."]}, "run_times": {"this_property": ["Our DFT code, r²SCAN+rVV10 single point with density of states (14 atoms, 4×4×4 k-mesh, 648-point k-mesh for the density of states): 64 s on 16 vCPUs (Intel Xeon)."]}}